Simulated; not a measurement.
{"material": "amorphous Sb₁₉As₁₅Se₆₆", "nominal_atomic_percent": {"As": 15.0, "Sb": 19.0, "Se": 66.0}, "how_its_cells_were_made": "A learned potential (a NEP) cooled 6 melts of about 100 atoms (starting temperature 1200 K) at 0.7 K/ps, under 0.3 GPa, and another, PET-MAD, annealed them. VASP, in r²SCAN+rVV10 without spin, then relaxed each glass's atoms and volume at 0 K. The melts were cooled under a load, which was chosen to bring six trial glasses near their measured densities. So fast a quench leaves more disorder than a real glass has, and the composition may really crystallise or unmix.", "cells": 6, "density": {"method": "The volume that VASP's r²SCAN+rVV10 gave after the learned potential's quench.", "known_error": "It was about 4% under the measured density in 32 chalcogenide glasses and films.", "g_per_cm3": 4.84}, "thermal_conductivity": {"method": "Calculated by the harmonic theory of Allen and Feldman, in r²SCAN+rVV10 without spin, by our plane-wave PAW DFT code. That relaxed each cell's atoms again at its volume, to 0.003 eV/Å, and found its force constants by perturbation theory, at 300 eV and Γ. They were interpolated to 4×4×4 wavevectors, with the long-ranged forces of the Born charges. Those forces are left out in cells 1, 2, 3, 4 and 5, where the filled and empty levels at that k-point, which may be a defect's, lie within 0.5 eV, and the levels there are smeared by 0.05 eV. A mode's diffusivity sums its couplings to the others by the heat flux, and we gave that sum's delta function a Gaussian's standard deviation of 0.34 to 0.35 meV, which is four spacings of the lower half of the modes. The modes have Bose–Einstein statistics, and the structure is frozen at every temperature. Anharmonicity, the long free paths of sound waves, any electrons' heat and a film's interfaces are left out.", "known_error": "It usually reads low, and it failed its check on changes. For about 35 chalcogenide glasses and films at room temperature, it gave a median of about 0.75 of the measured value, and 0.6 to 1.15 for eight in ten. Most bulk selenides read about 0.7, as did Ge₂Sb₂Te₅, the best-measured film, while one laboratory's films and two Te-rich glasses mostly read high. It followed the changes among bulk Ge–Ga–Se glasses, but among like tellurides it did worse than assuming none. Other temperatures are unchecked, and many such glasses soften or crystallise below 600 K.", "numerical_tests": "In tests on about ten chalcogenide cells, another k-point moved the value at 300 K by up to 4%, and the recommended 500 eV by about 1% at most. Leaving out the Born charges' forces lowered it by 2 to 6%. VASP's force constants, with our own sum, gave 7% more in one cell. Twice the atoms moved GeSe₂'s by −1 ± 3%.", "cautions": ["Some of these results are doubtful; see the notes after them."], "at_300_k_w_per_m_k": 0.156, "its_standard_error_over_the_cells": 0.003, "by_cell_at_300_k_w_per_m_k": {"1": 0.153, "2": 0.162, "3": 0.162, "4": 0.144, "5": 0.154, "6": 0.161}, "thermal_diffusivity_at_300_k_mm2_per_s": 0.116, "by_temperature_w_per_m_k": {"100 K": 0.143, "150 K": 0.151, "200 K": 0.154, "250 K": 0.155, "300 K": 0.156, "400 K": 0.157, "500 K": 0.157, "600 K": 0.158}, "notes_on_the_results": {"cautions": ["In cell 2, some interpolated modes away from Γ are imaginary, and are left out."]}}, "minimum_thermal_conductivity": {"method": "Cahill and Pohl's formula, for comparison, with the speeds of sound from Voigt's averages of VASP's r²SCAN+rVV10 elastic constants. For those a learned potential proposed how the ions follow a strain.", "known_error": "It reads high. For about 35 chalcogenides, the value at 300 K was a median 1.3 times the measured one, and 1.1 to 2.1 for eight in ten. Such cells' Young's moduli average about 14% under the measured ones, so the speeds are probably a little low.", "longitudinal_and_transverse_speeds_km_per_s": [2.27, 1.2], "at_300_k_w_per_m_k": 0.27, "at_high_temperature_w_per_m_k": 0.27}, "thermodynamics": {"method": "Our harmonic sums over the same r²SCAN+rVV10 modes of our DFT code, at constant volume.", "known_error": "They weren't checked against measurements. They leave out anharmonicity, expansion, the glass transition and the configurational entropy.", "heat_capacity_j_per_g_k": {"100 K": 0.214, "150 K": 0.248, "200 K": 0.264, "250 K": 0.272, "300 K": 0.277, "400 K": 0.282, "500 K": 0.284, "600 K": 0.285}, "vibrational_entropy_at_300_k_j_per_k_and_mole_of_atoms": 44.0, "zero_point_energy_mev_per_atom": 23.4}, "vibrations": {"method": "Our sums over the same harmonic r²SCAN+rVV10 modes and Allen–Feldman diffusivities of our DFT code, with the cells pooled. A participation ratio is 1 where all atoms share a mode's energy equally.", "known_error": "They weren't checked against measurements. In four cells of various glasses, VASP's wavenumbers agreed within about 5 cm⁻¹ (root mean square). So small a cell describes the lowest band poorly, and overstates a localised mode's participation ratio.", "columns": ["per cent of the modes", "their mean diffusivity in mm²/s", "per cent of the conductivity at 300 K", "their mean participation ratio at Γ", "per cent of the infrared intensity at Γ, by the Born charges of cell 6"], "by_wavenumber_per_cm": {"0 to 20": [2.9, 0.444, 11.6, 0.4, 0.4], "20 to 40": [9.7, 0.289, 25.0, 0.49, 2.3], "40 to 60": [12.3, 0.206, 22.5, 0.49, 3.4], "60 to 80": [12.0, 0.146, 15.5, 0.46, 6.9], "80 to 100": [11.1, 0.107, 10.5, 0.4, 6.7], "100 to 120": [7.9, 0.065, 4.5, 0.3, 5.2], "120 to 140": [5.5, 0.039, 1.8, 0.19, 7.7], "140 to 160": [3.0, 0.025, 0.6, 0.09, 9.0], "160 to 180": [4.1, 0.042, 1.5, 0.13, 15.4], "180 to 200": [6.9, 0.037, 2.1, 0.17, 13.8], "200 to 220": [7.9, 0.035, 2.2, 0.18, 12.4], "220 to 240": [6.3, 0.021, 1.1, 0.13, 6.9], "240 to 260": [6.2, 0.015, 0.8, 0.1, 5.1], "260 to 280": [3.6, 0.007, 0.2, 0.06, 2.8], "280 to 300": [0.6, 0.001, 0.0, 0.04, 0.9], "300 to 320": [0.1, 0.001, 0.0, 0.02, 1.1]}}, "run_times": ["r²SCAN+rVV10 relaxation, perturbation theory and Allen–Feldman sums in our DFT code, 5 runs (100 atoms): 760 to 1,107 s each on 16 vCPUs (AMD EPYC).", "r²SCAN+rVV10 relaxation, perturbation theory with a field and Allen–Feldman sums in our DFT code (100 atoms): 1,303 s on 16 vCPUs (AMD EPYC)."]}